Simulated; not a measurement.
{"formula": "MgMn4O8", "space_group": "R-3m", "property": "Bader charges", "method": {"name": "r²SCAN+U (U = 1.7 eV on Mn), with Bader's analysis of the density", "program": "our DFT code", "known_error": "In our tests on over 100 crystals, our DFT code's and VASP's mean charges of an element differed by 0.01 e in the median, and by about 0.3 e at most, in perchlorates, where our DFT code's match a calculation with all the electrons."}, "notes": ["Sites are numbered by element in the order of the structure's list, and are given only where an element's atoms differ by 0.05 e or more.", "A Bader charge is not an oxidation state: in a salt it's usually smaller, and in an alloy it also counts how the atoms share the space.", "Our own script averages the atoms' charges, and gives any maximum of the density on a bond between two like atoms of a non-metal or metalloid to those atoms.", "The remaining notes are on the crystal's structure and ground state.", "In our tests on oxides of divalent Mn or Ni, the gap in r²SCAN with a U was mostly too narrow, by up to 1.8 eV.", "r²SCAN+U can choose the wrong magnetic order, or give one to a crystal that really has none."], "structure": {"cell": {"a": 5.785, "c": 15.413}, "sites": [["Mg", "3a", 0, 0, 0], ["Mn", "3b", 0, 0, 0.5], ["Mn", "9e", 0.5, 0, 0], ["O", "6c", 0, 0, 0.2702], ["O", "18h", 0.155, 0.845, 0.6014]], "relaxed_in": "r²SCAN+U (U = 1.7 eV on Mn)", "starting_structure": "a calculated one from the Materials Project"}, "values": {"mean_charges_e": {"Mg": 1.76, "Mn": 1.87, "O": -1.16}, "charges_of_unlike_sites_e": {"Mn1": 1.59, "Mn2": 1.97, "O1": -1.02, "O2": -1.2}, "mean_basin_volumes_Å3": {"Mg": 4.5, "Mn": 7.8, "O": 14.1}}, "ground_state": {"method": "r²SCAN+U", "program": "our DFT code", "energy_above_hull_meV_per_atom": 51, "magnetic_order": "ferrimagnetic"}, "run_times": {"this_property": ["Our DFT code, r²SCAN+U single point with Bader charges (13 atoms, 400 k-points, spin-polarised): 20 s on 16 vCPUs (AMD EPYC)."]}}